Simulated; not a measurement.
{"formula": "Cs2KCr2Cl7", "space_group": "I4/mmm", "property": "relaxed structure and formation energy", "method": {"name": "r²SCAN+U+rVV10 (U = 1 eV on Cr)", "program": "dft", "known_error": "On oxides and halides with a U in our tests, it missed measured formation enthalpies by 0.03 eV per atom and volumes by 2% on average. Its competing phases and elements may have used any of our builds. Put on one zero, their energies agreed within 0.13 meV per atom in nine of ten, but about one magnetic run in fifty ended in another state."}, "notes": ["A learned potential took the relaxation's first steps, and DFT finished it. No distortion of lower symmetry was looked for, except any that an order of spins or orbitals brings, so the crystal may be unstable against one.", "The hull is built from a list of measured and predicted phases of these elements, in the same method. Most of those were relaxed by a learned potential and then loosely by DFT, which in a few left the potential's cell as it was.", "The energies of the metals with a U, and of O₂, F₂ and Cl₂, each have a shift that is fitted to measured formation enthalpies.", "The states at the Fermi level are averaged over about 0.1 eV.", "A label such as Cl1 counts that element's sites, in the structure's order.", "The formation energy is relative to bcc Cs, bcc K, Cr's fitted energy and Cl₂'s fitted energy.", "Our list of phases has no other structure of this formula, so none was compared.", "r²SCAN+U+rVV10 can choose the wrong magnetic order, or give one to a crystal that really has none."], "caution": "Some of these results are doubtful; see the notes after them.", "values": {"formation_energy_eV_per_atom": -1.84, "energy_above_hull_meV_per_atom": 32, "band_gap_eV": 0.0, "states_at_fermi_level_per_eV_per_atom": 0.18, "unenhanced_sommerfeld_coefficient_mJ_per_K2_per_mol_of_atoms": 0.42, "density_g_per_cm3": 3.32, "volume_Å3_per_atom": 27.4, "magnetic_order": "ferromagnetic", "kind_of_order_is_decided_in_this_method": false, "net_moment_μB_per_formula_unit": 8.0, "dimensions_of_bonding": 3, "is_polar": false, "nearest_neighbours_Å": {"Cr–Cl": 2.45, "K–Cl": 3.43, "Cs–Cl": 3.47}, "neighbours": {"Cs": "9 Cl (1 at 3.47, 4 at 3.50 and 4 at 3.53 Å)", "K": "12 Cl (8 at 3.43 and 4 at 3.53 Å) [KCl₁₂ cuboctahedron]", "Cr": "6 Cl (1 at 2.45, 1 at 2.49 and 4 at 2.50 Å) [CrCl₆ octahedron]", "Cl1": "2 Cr at 2.45 Å (180° apart) and 4 K at 3.53 Å", "Cl2": "1 Cr at 2.49 Å and 5 Cs (1 at 3.47 and 4 at 3.53 Å)", "Cl3": "2 Cr at 2.50 Å (176° apart), 2 K at 3.43 Å and 2 Cs at 3.50 Å"}, "lowest_mixture_of_other_formulas": [{"formula": "CsCrCl3", "space_group": "C2/c", "share_of_atoms": 0.833, "formation_energy_eV_per_atom": -1.8, "structure_is_from": "the Materials Project"}, {"formula": "KCl", "space_group": "Fm-3m", "share_of_atoms": 0.167, "formation_energy_eV_per_atom": -2.232, "structure_is_from": "the Materials Project"}], "energy_above_that_mixture_meV_per_atom": 32}, "structure": {"cell": {"a": 4.987, "c": 26.446}, "sites": [["Cs", "4e", 0, 0, 0.1819], ["K", "2a", 0, 0, 0], ["Cr", "4e", 0, 0, 0.4072], ["Cl", "2b", 0, 0, 0.5], ["Cl", "4e", 0, 0, 0.3131], ["Cl", "8g", 0, 0.5, 0.0893]], "relaxed_in": "r²SCAN+U+rVV10 (U = 1 eV on Cr)", "before_relaxation": {"source": "a calculated one from the Alexandria database", "space_group": "I4/mmm", "cell": {"a": 5.07, "c": 26.815}, "sites": [["Cs", "4e", 0, 0, 0.1812], ["K", "2a", 0, 0, 0], ["Cr", "4e", 0, 0, 0.408], ["Cl", "2b", 0, 0, 0.5], ["Cl", "4e", 0, 0, 0.3155], ["Cl", "8g", 0, 0.5, 0.0891]]}}, "notes_on_the_results": {"notes": ["Through its 6 Cl, Cr shares corners with 5 Cr (Cr–Cl–Cr 176 to 180°). That count leaves out Cs and K.", "The magnetic order is undecided, since the lowest states are too close to rank with confidence.", "The Cr ions lie on a symmetry axis and, by a rough count from the net moment, may have their d level partly filled, and no run started from a Jahn–Teller distortion that alternates from ion to ion. So r²SCAN+U+rVV10 could have missed a gap that needs such a distortion, or an order of the orbitals or charges.", "Occupations of the d shells' natural orbitals, out of 1 for each spin, with U = 1 eV on Cr: Cr, majority 0.99 × 3, 0.66, 0.63 and minority 0.12, 0.11, 0.04 × 3.", "The electrons with a U may settle in several states, and this is the lowest that a search found in this cell.", "The crystal comes out as a metal with its U, which suits insulators: a U favours moments, and an order of charges or orbitals that would open a gap can be missed."]}, "run_times": {"relaxation_and_ground_state": ["The learned potential PET-OMat, first guess at the structure, which DFT may not use (12 atoms): 7 s on 4 vCPUs (AMD EPYC).", "r²SCAN+U+rVV10 single point, 6 runs (12 atoms, spin-polarised): from 9 s (25 k-points, light settings) to 22 s (100 k-points, light settings) on 4 vCPUs (Intel Xeon), summing to 97 s.", "r²SCAN+U+rVV10 single point, 14 runs (spin-polarised): from 9 s (12 atoms, 128 k-points, light settings) to 2.4 min (48 atoms, 128 k-points, light settings) on 16 vCPUs (Intel Xeon), summing to 8.5 min.", "r²SCAN+U+rVV10 search for the lowest filling of the orbitals, 2 runs (12 atoms, 9 k-points, spin-polarised, light settings): 14 s to 2.9 min each on 4 vCPUs (Intel Xeon).", "r²SCAN+U+rVV10 relaxation, 5 runs (spin-polarised): from 35 s (12 atoms, 288 k-points, 4 steps) to 2.1 min (48 atoms, 40 k-points, 8 steps) on 16 vCPUs (Intel Xeon), summing to 4.9 min.", "r²SCAN+U+rVV10 single point with band energies, 2 runs (12 atoms, 288 k-points, spin-polarised): 25 s (bands at 32 k-points) and 28 s (bands at 91 k-points) on 16 vCPUs (Intel Xeon).", "Together these used 4.1 vCPU-hours."]}}